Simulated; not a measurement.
{"formula": "AmGeF7", "space_group": "P2_1", "property": "Bader charges", "method": {"name": "r²SCAN, with Bader's analysis of the density", "program": "our DFT code", "known_error": "In our tests on over 100 crystals, our DFT code's and VASP's mean charges of an element differed by 0.01 e in the median, and by about 0.3 e at most, in perchlorates, where our DFT code's match a calculation with all the electrons."}, "notes": ["A Bader charge is not an oxidation state: in a salt it's usually smaller, and in an alloy it also counts how the atoms share the space.", "Our own script averages the atoms' charges, and gives any maximum of the density on a bond between two like atoms of a non-metal or metalloid to those atoms.", "The values leave out spin–orbit coupling.", "The remaining notes are on the crystal's structure and ground state.", "Nearly all the compounds of Am from which the hull is built are copies of like elements' compounds, so a missing competing phase is likelier than usual.", "A partly filled 5f shell has several states in r²SCAN, and a calculation can end in one that is up to 0.1 eV per atom above the lowest, with another gap and another ranking of the magnetic orders. In our tests against measurement, r²SCAN bound trivalent americium too weakly, by about 0.8 eV for each Am atom, and tetravalent by 0.4. So it can make americium divalent where it really isn't.", "The ground state's moments on americium are the spins alone, without the orbital moments that spin–orbit coupling brings. In trivalent americium, the usual kind, the orbital moment cancels the spin, so americium may really have no moment.", "r²SCAN puts the filled 5f levels of americium too high and the empty ones too low, so the real gap may be much wider than r²SCAN's, as it was by 1.5 to 2 eV in our tests of three dioxides.", "The ground state's two gaps alone don't show whether spin–orbit coupling has inverted the bands.", "With spin–orbit coupling a gap in r²SCAN is usually too narrow, unless the bands are inverted, so it needn't be nearer the real one than the gap without.", "r²SCAN can choose the wrong magnetic order, or give one to a crystal that really has none."], "caution": "The crystal's structure or ground state is in some doubt; see the notes after the results.", "values": {"mean_charges_e": {"Am": 2.4, "Ge": 2.84, "F": -0.75}, "mean_basin_volumes_Å3": {"Am": 17.2, "Ge": 5.4, "F": 14.5}}, "structure": {"cell": {"a": 6.095, "b": 5.398, "c": 8.05, "beta": 102.1}, "sites": [["Am", "2a", 0.1599, 0, 0.1895], ["Ge", "2a", 0.3092, 0.0159, 0.7217], ["F", "2a", 0.0875, 0.6312, 0.0439], ["F", "2a", 0.0956, 0.7839, 0.7147], ["F", "2a", 0.098, 0.256, 0.695], ["F", "2a", 0.2723, 0.0002, 0.4947], ["F", "2a", 0.3495, 0.0349, 0.949], ["F", "2a", 0.4842, 0.754, 0.274], ["F", "2a", 0.4719, 0.2869, 0.2583]], "relaxed_in": "r²SCAN", "starting_structure": "a guess, made by putting other elements into another crystal's structure, with its cell estimated from like compounds, by learned potentials and a fit to DFT's volumes"}, "ground_state": {"method": "r²SCAN", "program": "our DFT code", "energy_above_hull_meV_per_atom": 0, "magnetic_order": "ferromagnetic", "kind_of_order_is_decided_in_this_method": false}, "notes_on_the_results": {"notes": ["The basins leave out 4% of the cell, where the density is under 0.001 electrons per bohr³.", "The remaining notes are on the crystal's structure and ground state.", "The magnetic order is undecided, since the lowest states are too close to rank with confidence."]}, "run_times": {"this_property": ["Our DFT code, r²SCAN single point with Bader charges (18 atoms, 144 k-points, spin-polarised): 2.9 min on 16 vCPUs (Intel Xeon)."]}}